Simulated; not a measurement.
{"formula": "MgV2O6", "space_group": "Pbcn", "property": "point defect", "of": {"defect": "interstitial H"}, "method": {"name": "r²SCAN supercell at one k-point, searched from several starting structures in PBEsol, corrected for its size, and set against HSE06's band edges", "program": "VASP 6.6.1, with our DFT code for the band edges and the permittivity, and pydefect 0.10.1 for the correction", "known_error": "This sort of defect wasn't checked systematically, but donors' levels deeper than 0.1 eV were 0.4 eV from measured ones on average, and anion vacancies' 0.6 eV; formation energies were 0.5 eV off for Schottky and Frenkel pairs, nearly all in halides, and a like calculation of neutral oxygen vacancies was 0.8 eV off."}, "notes": ["Charges from +1 to −1 were calculated, in a supercell of 144 atoms whose images lie 11.1 Å apart. There, at one mean-value k-point, away from Γ, VASP relaxed eleven defect structures with PBEsol, and then, with r²SCAN, the best at each charge that the defect held. A relaxation stops, often at its first step in the second functional, once it is predicted to gain under 4 meV more in the first or 8 meV in the second, and that gain is counted. One that runs out of steps may have up to 50 meV left. The size correction (after Kumagai and Oba) uses a static permittivity of 17 to 29 by axis.", "The remaining notes are on the crystal's structure and ground state.", "A real form can lie above another if it is made at high pressure or temperature. DFT can also misrank two forms, as r²SCAN puts rutile above anatase, and hcp Co above bcc.", "In our tests on thirteen oxides of pentavalent V, the gap in r²SCAN was from 13% narrower than the measured one to 30% wider, and more often wider."], "caution": "Some of these results are doubtful; see the notes after them.", "structure": {"cell": {"a": 13.548, "b": 5.57, "c": 4.8}, "sites": [["Mg", "4c", 0, 0.1825, 0.25], ["V", "8d", 0.1624, 0.3154, 0.7452], ["O", "8d", 0.0837, 0.1219, 0.6022], ["O", "8d", 0.0986, 0.401, 0.0476], ["O", "8d", 0.2464, 0.3617, 0.4021]], "relaxed_in": "r²SCAN", "starting_structure": "a calculated one from the Materials Project"}, "values": {"host_band_gap_eV": 3.56, "stable_charges": [1, 0], "transition_levels": [{"charges": "+1/0", "above_valence_band_eV": 2.62, "below_conduction_band_eV": 0.95}], "formation_energy_with_fermi_level_at_valence_band_top_eV": {"+1": -2.08, "0": 0.54, "-1": 5.09}, "formation_energy_with_fermi_level_in_mid_gap_eV": -0.3, "growth_for_these_energies": {"favours_the_defect": "most", "chemical_potentials_from_elements_at_0_K_eV": {"H": -0.93}, "in_equilibrium_with": ["the phases into which the crystal would decompose, in its place", "solid Mg₂V₂O₇ from the Materials Project", "solid V₆O₁₃ from the Materials Project", "solid MgV₂O₆·2H₂O (structure by analogy)"]}, "unpaired_electrons": {"+1": 0, "0": 1}, "capture_of_a_carrier": {"charge_before": 0, "captures": "hole", "zero_phonon_line_eV": 2.61, "relaxation_energy_eV": 0.87, "mean_phonon_energy_meV": 85, "huang_rhys_factor": 10.2, "classical_barrier_to_nonradiative_capture_eV": 0.88, "emission_peak_if_radiative_eV": 1.75, "emission_width_at_300_K_eV": 0.66}}, "ground_state": {"method": "r²SCAN", "program": "our DFT code", "energy_above_hull_meV_per_atom": 21, "magnetic_order": "none"}, "notes_on_the_results": {"notes": ["Aligned by the mean electrostatic potential, HSE06's valence-band top lies 0.63 eV below r²SCAN's, and its conduction-band bottom 0.49 eV above r²SCAN's, whose gap is 2.45 eV with the supercell's settings. Unless it is said below, a deep level stays put while those edges move, so its depth changes by that edge's shift.", "At a charge of +1, it has 1 O at 1.02 Å. At a charge of 0, with one unpaired electron and 74% of the atoms' spin on one V, it has 1 O at 0.99 Å.", "These energies put the crystal 8 meV per atom above its competing phases of other formulas, which is within the functional's error, so it is taken as level with them, which narrows the chemical potentials' range or fixes them. From H₂ gas at 1000 K and 1 bar, whatever else that would form, H⁺ costs −2.30 eV with the Fermi level at the valence-band top.", "At a charge of 0 the defect can capture a hole from the valence-band top, which frees 2.61 eV. The atoms then move, by 1.8 amu^½ Å in mass-weighted distance, and give 0.87 eV to phonons, so the emission peaks at 1.75 eV. Of that relaxation, 0.19 eV is the correction for the cell's size, mostly for the ions' polarisation beyond it. The motion and its forces are only those within the cell. By the forces that set off that motion, the phonons' mean energy is 85 meV, and so the Huang–Rhys factor is 10. That makes the band 0.64 eV wide at half its height in the cold, and 0.66 eV at 300 K. The two states' parabolas cross 0.88 eV up, which is the classical barrier to capture without light. Any error in HSE06's gap passes into these energies. Stiff modes rule the phonons' mean energy, so the Huang–Rhys factor is a lower bound. The hole is taken from its band's edge, though by this method it first traps itself in this crystal, by 0.38 eV, which would lower the zero-phonon line by as much. In our tests in GaN, this method's emission peaks were 0.15 to 0.9 eV too low.", "H₂ and O₂ are taken as no richer than at 1000 K and 1 bar, and all else is at 0 K. Steam and hydrogen's other gaseous compounds are counted only as solids at 0 K, so in a crystal that hydrogen reduces easily the true formation energy is higher. With the Fermi level less than 2.08 eV above the valence-band top its energy is below zero, so it would form until it had pushed the Fermi level back.", "At a charge of −1, where it isn't stable, the last carriers may be the band's own, which only so small a cell holds near the defect. Only its likeliest places were calculated, so a lower one may have been missed. Only the nearest neighbours are listed, so longer bonds may be left out. In such a compound of V, HSE06's gap may be too wide as well as too narrow, and the levels' depths err with it. The edges' error also passes into the formation energies of charged states, and of those with a shallow or localised carrier.", "The remaining notes are on the crystal's structure and ground state.", "The crystal lies 21 meV per atom above another structure of this formula, one built by analogy with a form of NiV₂O₆, in space group C2/c.", "Another structure of this formula, a measured one (COD 1522587) in space group C2/m, lies 8 meV per atom below the crystal."]}, "run_times": {"this_property": ["Our DFT code, r²SCAN single point (36 atoms, 24 k-points): 20 s on 4 vCPUs (AMD EPYC).", "Our DFT code, HSE06 single point with band energies (36 atoms, 24 k-points, bands at 2 k-points): 2.7 min on 16 vCPUs (AMD EPYC).", "Our DFT code, r²SCAN single point with band energies (36 atoms, 64 k-points, bands at 4 k-points): 12 s on 16 vCPUs (AMD EPYC).", "Our DFT code, r²SCAN DFPT Γ-point phonons, permittivity and Born charges with their ground state (36 atoms, 40 k-points, further k-points of its own for the field's response): 2.1 min on 16 vCPUs (AMD EPYC).", "pydefect, finite-size charge corrections, 13 runs: 2 to 4 s each on 4 vCPUs, summing to 39 s.", "Its runs, timed or not, include those on the perfect crystal, and any on an element, but not those behind its hull of competing phases."]}}